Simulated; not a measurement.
{"formula": "Rb2TiF5", "space_group": "Immm", "property": "refractive index and optical absorption", "method": {"name": "r²SCAN+U by independent particles, moved to HSE06's gap, without excitons, local fields, phonons or spin–orbit coupling", "program": "dft", "known_error": "We have no test on magnets, and in our tests on 54 other crystals with direct gaps over 1.2 eV, it missed the refractive index measured below the gap by 3% on average."}, "notes": ["In a magnet one shift for all transitions is crude, and those within an ion's own shell, which colour many such crystals, are missing.", "The onsets share the error of HSE06's gap. In our tests on 44 magnetic insulators of 3d metals, HSE06 missed the measured gap, mostly an edge of absorption, by 0.7 eV on average, and was usually too wide.", "The remaining notes are on the crystal's structure and ground state.", "In our tests on five chlorides and bromides, the gap in r²SCAN with a U was up to 1.5 eV too narrow. We have tested no fluoride, whose gap may be several eV too narrow.", "r²SCAN+U can choose the wrong magnetic order, or give one to a crystal that really has none.", "A U can give moments to a compound with one d electron that really has none, as it does the metal SrVO₃, and VO₂, whose ions really pair."], "caution": "Some of these results are doubtful; see the notes after them.", "values": {"refractive_index_at_long_wavelengths": 1.44, "electronic_permittivity": 2.08, "refractive_index_at_589_nm": 1.45, "refractive_index_at_589_nm_by_polarisation": {"along a": 1.44, "along b": 1.46, "along c": 1.46}, "birefringence_at_long_wavelengths": 0.021, "birefringence_at_589_nm": 0.022, "abbe_number": 75, "onset_of_direct_absorption_at_1_per_μm_eV": 5.35, "onset_above_band_gap_eV": 2.03, "onset_of_direct_absorption_at_10_per_μm_eV": 5.39, "direct_absorption_at_589_nm_per_μm": 0, "efficiency_of_an_ideal_solar_cell_0.5_μm_thick_by_direct_absorption_percent": 0.0}, "structure": {"cell": {"a": 4.112, "b": 6.226, "c": 11.736}, "sites": [["Rb", "4i", 0, 0, 0.3324], ["Ti", "2a", 0, 0, 0], ["F", "2b", 0, 0.5, 0.5], ["F", "8l", 0, 0.2157, 0.1218]], "relaxed_in": "r²SCAN+U (U = 1.4 eV on Ti)", "starting_structure": "a calculated one from the Alexandria database"}, "ground_state": {"method": "r²SCAN+U", "program": "dft", "energy_above_hull_meV_per_atom": 5, "magnetic_order": "antiferromagnetic"}, "notes_on_the_results": {"notes": ["Every transition is moved up by 1.26 eV, which makes the least direct gap 3.32 eV, as in HSE06. That is also its band gap, to within 0.02 eV.", "The transition across r²SCAN+U's least direct gap is forbidden or nearly so: its Kane energy 2|p|²/m is under 0.01 eV. No transition at that point up to 3.0 eV higher has a mean Kane energy of 1 eV.", "Direct absorption that is under 1 per μm, but can still matter in a thick piece, begins at the least direct gap of 3.32 eV.", "Some polarisation reaches 1 per μm at 5.34 eV, but from 5.49 to 7.81 eV none does, and only at 8.10 eV do they all. By axis, it is first reached at 5.34 eV along a, 7.81 eV along b and 8.10 eV along c. In between, the strongest absorption falls back to 0.00 per μm, at 7.54 eV.", "Up to 10 eV, the mean ε₂, smoothed by 0.1 eV, has peaks of 0.19 at 5.4 eV, 1.4 at 8.4 eV and 1.4 at 9.1 eV.", "A weaker band lies below the main absorption, and the onset at 1 per μm may be either's.", "The remaining notes are on the crystal's structure and ground state.", "The crystal's relaxation began in space group C2/m with 8 atoms in the primitive cell, and ended within 0.03 Å of the higher symmetry of space group Immm."]}, "run_times": {"this_property": ["HSE06 single point with band energies (16 atoms, 3×3×3 k-mesh, bands at 7 k-points, spin-polarised): 55 s on 16 vCPUs (Intel Xeon).", "r²SCAN+U single point with independent-particle optics (16 atoms, 144 k-points, 134 bands, k·p interpolation between the k-points, spin-polarised): 43 s on 16 vCPUs (AMD EPYC).", "r²SCAN+U single point with independent-particle optics (16 atoms, 144 k-points, 1 k-point for the optics, 36 empty bands, spin-polarised): 37 s on 16 vCPUs (Intel Xeon).", "Together these used 36 vCPU-minutes."]}}